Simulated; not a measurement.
{"formula": "In4Sn5Bi", "space_group": "P4/mmm", "property": "orbital make-up of the electronic states", "method": {"name": "r²SCAN, with Löwdin's projections of the states", "program": "our DFT code", "known_error": "In our tests on 61 crystals, our DFT code and VASP agreed within 0.05 eV on a centre and 1 point on a share nine times in ten, but another choice of orbitals often changes a share by 10 to 60% of itself, and typically moves a centre by 0.1 eV, or by 0.3 for an early metal's d and 0.7 for a metal's p."}, "notes": ["Our DFT code projects the states on free atoms' orbitals, made orthogonal by Löwdin's method, and our own script averages over energy, so counts and shares are approximate.", "A shell's centre is the mean energy of the middle 80% of its filled states, over all its element's atoms, and its marks are the means around their 10% and 90% points. Its count includes its share of the bonds, so a formally empty shell has one too.", "Energies are from the Fermi level, and states are counted down to −17 eV. A shell may have gaps between its marks, so its centre is a mean and needn't be a level. Weight in a distant band can pull a mark far out, and the centre too.", "Densities of states are of both spins, and are converged to about 5%, except beside narrow peaks and in dips. Those at the Fermi level are averaged over about 0.1 eV, so beside a steep edge they take in its tail.", "The rest of the states lies in shells that aren't named, such as most elements' outer s, or in no orbital, as between the atoms.", "These states are calculated without spin–orbit coupling, which would split Bi 6p, In 5p and Sn 5p.", "The remaining notes are on the crystal's structure and ground state.", "r²SCAN puts grey tin, the reference for Sn, about 0.1 eV per atom too far below white tin, the metal (against the real difference in Mehl et al., arXiv:2010.07168). So a metal's formation energy can be about 0.1 eV too high for each Sn atom, as our fit to measured intermetallics also finds, with a wide scatter. That changes its energy above the hull only where elemental Sn is a competing phase."], "structure": {"cell": {"a": 3.425, "c": 23.349}, "sites": [["In", "2g", 0, 0, 0.0986], ["In", "2g", 0, 0, 0.2941], ["Sn", "1c", 0.5, 0.5, 0], ["Sn", "2h", 0.5, 0.5, 0.1966], ["Sn", "2h", 0.5, 0.5, 0.3924], ["Bi", "1b", 0, 0, 0.5]], "relaxed_in": "r²SCAN", "starting_structure": "a calculated one from the Alexandria database"}, "values": {"filled_shells": {"In 5s": {"electrons_per_atom": 1.4, "centre_eV": -4.41, "lower_mark_eV": -8.6, "upper_mark_eV": -0.9}, "In 5p": {"electrons_per_atom": 1.7, "centre_eV": -4.1, "lower_mark_eV": -9.0, "upper_mark_eV": -0.7}, "Sn 5s": {"electrons_per_atom": 1.7, "centre_eV": -6.47, "lower_mark_eV": -9.5, "upper_mark_eV": -1.9}, "Sn 5p": {"electrons_per_atom": 2.2, "centre_eV": -3.13, "lower_mark_eV": -7.8, "upper_mark_eV": -0.5}, "Bi 6s": {"electrons_per_atom": 1.9, "centre_eV": -10.92, "lower_mark_eV": -12.7, "upper_mark_eV": -5.2}, "Bi 6p": {"electrons_per_atom": 3.0, "centre_eV": -2.96, "lower_mark_eV": -7.6, "upper_mark_eV": -0.6}}, "states_at_the_fermi_level_per_eV_per_atom": 0.46, "mean_states_per_eV_per_atom_in_ranges_from_the_fermi_level": {"−1.5 to 0 eV": 0.48, "−0.3 to 0 eV": 0.5, "0 to 0.3 eV": 0.51, "0 to 1.5 eV": 0.53}, "shares_at_the_fermi_level_percent": {"Sn 5p": 46, "In 5p": 20, "In 5s": 12, "Bi 6p": 10, "Sn 5s": 8, "Bi 6s": 1, "the rest": 3}, "states_at_the_fermi_level_per_eV_per_atom_of_its_element": {"In 5s": 0.14, "In 5p": 0.23, "Sn 5s": 0.077, "Sn 5p": 0.42, "Bi 6s": 0.03, "Bi 6p": 0.48}}, "ground_state": {"method": "r²SCAN", "program": "our DFT code", "energy_above_hull_meV_per_atom": 165, "magnetic_order": "none"}, "notes_on_the_results": {"notes": ["Within 1.5 eV of the Fermi level the density of states, per eV and atom and averaged over about 0.1 eV, is highest (0.58) at the upper end of that range. Within 1.5 eV of the Fermi level it is lowest (0.45) at −0.35 eV."]}, "run_times": {"this_property": ["Our DFT code, r²SCAN single point with density of states (10 atoms, 300 k-points, 1,083-point k-mesh for the density of states): 19 s on 16 vCPUs (AMD EPYC)."]}}